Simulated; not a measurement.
{"formula": "Ta4Rh5Sb5", "space_group": "I-4", "property": "electric field gradients and quadrupole couplings", "method": {"name": "r²SCAN", "program": "dft", "known_error": "In our tests on 74 crystals, 83 quadrupole couplings of various elements lay typically 10% from the measured ones, and within 25% four times in five, though small ones can be far off."}, "notes": ["The gradients are for atoms at rest. Vzz is the tensor's principal value of largest size. A coupling is the size of eQVzz/h, for the isotope's tabulated quadrupole moment Q (Stone, IAEA, INDC(NDS)-0833, 2021). A site's number counts its element's sites in the structure's order.", "Spin–orbit coupling is left out, which can move the gradients at and beside Ta and Sb. In our tests it moved some heavy elements' by next to nothing, and Bi's in Bi₂Se₃ by over half."], "caution": "The crystal's structure or ground state is in some doubt; see the notes after the results.", "values": {"sites": {"Ta": {"Vzz_1e21_V_per_m2": 2.78, "asymmetry": 0.64, "isotope": "181Ta", "quadrupole_coupling_size_MHz": 213, "highest_NQR_line_MHz": 43.7}, "Rh1": {"Vzz_1e21_V_per_m2": -1.17, "asymmetry": 0.0}, "Rh2": {"Vzz_1e21_V_per_m2": -2.32, "asymmetry": 0.26}, "Sb1": {"Vzz_1e21_V_per_m2": 2.28, "asymmetry": 0.0, "Vzz_axis": "along c", "isotope": "121Sb", "quadrupole_coupling_size_MHz": 29.9, "highest_NQR_line_MHz": 8.97}, "Sb2": {"Vzz_1e21_V_per_m2": -7.53, "asymmetry": 0.47, "Vzz_axis": "at 86° to its shortest bond (to Rh)", "isotope": "121Sb", "quadrupole_coupling_size_MHz": 98.9, "highest_NQR_line_MHz": 28.5}}}, "structure": {"cell": {"a": 9.673, "c": 6.176}, "sites": [["Ta", "8g", 0.0981, 0.1995, 0.2538], ["Rh", "2a", 0, 0, 0], ["Rh", "8g", 0.1082, 0.7142, 0.4778], ["Sb", "2c", 0, 0.5, 0.25], ["Sb", "8g", 0.0898, 0.2154, 0.7573]], "relaxed_in": "r²SCAN", "starting_structure": "a calculated one from the Open Quantum Materials Database"}, "ground_state": {"method": "r²SCAN", "program": "dft", "energy_above_hull_meV_per_atom": 0, "magnetic_order": "none"}, "notes_on_the_results": {"notes": ["By Löwdin's projections, Sb1's p orbital along the axis of Vzz holds 1.21 electrons, and the two across it 1.22 each on average; Sb2's p orbital along the axis of Vzz holds 1.24 electrons, and the two across it 1.17 each on average. These counts move charge from anions to cations, so they compare only between sites with like neighbours, and to about 0.03 electron. In our tests an imbalance of under 0.2 electron followed the gradient poorly.", "The remaining notes are on the crystal's structure and ground state.", "Without spin–orbit coupling, a narrow gap in r²SCAN of a compound of Sb, Te, Hg or Tl can be too wide as well as too narrow."]}, "run_times": {"this_property": ["r²SCAN single point with electric field gradients (14 atoms, 160 k-points): 31 s on 4 vCPUs (AMD EPYC).", "r²SCAN single point (14 atoms, 160 k-points): 51 s on 4 vCPUs (AMD EPYC).", "Together these used 5.5 vCPU-minutes."]}}